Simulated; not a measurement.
{"formula": "Ag2AuZn2", "space_group": "C2/m", "property": "Mössbauer parameters", "of": {"nucleus": "197Au"}, "method": {"name": "r²SCAN", "program": "dft", "known_error": "Those of linear gold(I) were 11 to 38% too small, and those of square-planar gold(III) up to 1.9 mm/s off, most of all where the measured one is near zero."}, "notes": ["Spin–orbit coupling is left out, which can move the gradients at and beside Au. In our tests it moved some heavy elements' by next to nothing, and Bi's in Bi₂Se₃ by over half."], "values": {"sites": {"Au": {"isomer_shift_mm_per_s": null, "quadrupole_splitting_mm_per_s": 0.36, "Vzz_1e21_V_per_m2": 3.28, "asymmetry": 0.53, "Vzz_axis": "along its bonds to Ag and Zn"}}}, "structure": {"cell": {"a": 9.64, "b": 4.499, "c": 7.762, "beta": 108.14}, "sites": [["Ag", "4i", 0.049, 0, 0.3456], ["Ag", "4i", 0.1569, 0, 0.0358], ["Au", "4i", 0.2633, 0, 0.7231], ["Zn", "4i", 0.3557, 0, 0.4319], ["Zn", "4i", 0.4527, 0, 0.143]], "relaxed_in": "r²SCAN", "starting_structure": "a calculated one from the Alexandria database"}, "ground_state": {"method": "r²SCAN", "program": "dft", "energy_above_hull_meV_per_atom": 30, "magnetic_order": "none"}, "notes_on_the_results": {"notes": ["The parameters are for atoms at rest. Velocities are for the γ ray of 77.3 keV. The splitting has the sign of eQVzz, for the ground level's tabulated quadrupole moment Q of +547 mb (Stone, IAEA, INDC(NDS)-0833, 2021).", "At Au the isomer shift comes out as +2.06 mm/s.", "At Au, a coarser mesh of k-points changes the quadrupole splitting by 0.03 mm/s.", "By Löwdin's projections in the DFT code, Au's d orbitals hold 9.79 electrons, and dxy + dx²−y² − (dxz + dyz)/2 − dz² is −0.01, with z along the axis of Vzz. These counts move charge from anions to cations, so they compare only between sites with like neighbours, and to about 0.03 electron. A positive imbalance makes Vzz more positive, but uneven p orbitals, which aren't counted, often outweigh it.", "The isomer shift is against a source in Pt, from the density at the nucleus by a straight line that is fitted to the measured shifts of 12 sites. It misses those by nearly a fifth of their range, so the shift isn't given as a value."]}, "run_times": {"this_property": ["r²SCAN single point with electric field gradients (10 atoms, 2,700 k-points): 52 s on 16 vCPUs (Intel Xeon).", "r²SCAN single point with electric field gradients on a coarser k-mesh as a check (10 atoms, 1,176 k-points): 92 s on 4 vCPUs (Intel Xeon).", "r²SCAN single point (10 atoms, 576 k-points): 20 s on 16 vCPUs (AMD EPYC).", "Together these used 25 vCPU-minutes."]}}